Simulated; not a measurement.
{"formula": "Sc3IrAu2", "space_group": "P4/mmm", "property": "optical response and colour of a metal", "method": {"name": "r²SCAN", "program": "dft", "known_error": "In our tests on 21 metals, its reflectance near 633 nm missed the measured one by 4 percentage points in the median, but by 19 to 28 in copper, TiN and AuAl₂, and in an earlier test by 38 in VN."}, "notes": ["The spectrum is that of independent particles, without local fields or spin–orbit coupling. The free electrons' damping isn't calculated, but taken as 0.1 eV. The transitions between bands are smeared by 0.1 eV, and their lifetimes, which would smooth peaks and dips, are left out.", "A reflectance is a flat surface's at normal incidence, and the colour is that of its mirror reflection in daylight. They and ε are means over polarisations. The film is free-standing and has that mean ε, and the sunlight is AM1.5G. The sphere is far smaller than the wavelength, and a value for a range is a mean over photon energy. The dip is the lowest clear local minimum from 390 to 750 nm, and its place is only rough.", "r²SCAN puts the filled d bands of Au too high, so any transitions from them begin too low, in a true metal by some tenths of an eV.", "The lowest plasmon is taken as the first energy at which ε₁ rises through zero with an ε₂ under 2, or under 5 if that zero is sharp. The strongest peak of energy loss can lie far higher. Over 8 eV ε₁ often grazes zero, so the plasmon can be many eV wide, and another zero could have counted. Its energy hasn't been tested against measurement."], "values": {"unscreened_plasma_energy_of_free_electrons_eV": 5.2, "least_unscreened_plasma_energy_over_polarisations_eV": 4.08, "polarisation_of_plasmon_and_onset": "across c", "lowest_plasmon_eV": 12.36, "interband_onset_eV": null, "reflectance_percent": {"450 nm": 28, "550 nm": 35, "633 nm": 52, "650 nm": 55}, "permittivity_at_633_nm": {"ε1": -4.0, "ε2": 6.8}, "dip_in_reflectance": {"wavelength_nm": 450, "reflectance_percent": 28}, "interband_ε2": {"0.5 eV": 69, "0.75 eV": 36, "1 eV": 26, "1.25 eV": 13, "1.5 eV": 10, "2 eV": 6.3, "3 eV": 6.7, "5 eV": 9.9}, "plasmonic_quality_−ε1/ε2_at_633_nm": 0.59, "colour_CIELAB": {"L*": 68, "a*": 11, "b*": 13, "C*": 17}, "sunlight_absorbed_by_an_opaque_piece_percent": 40, "daylight_through_a_10_nm_film_percent": 54, "width_of_hyperbolic_range_eV": 0.0, "absorption_of_a_small_sphere_in_water_um2_per_um3": {"400 to 700 nm": 25, "700 to 1350 nm": 6.9}, "mean_interband_ε2_from_800_to_2500_nm": 27}, "structure": {"cell": {"a": 3.281, "c": 10.257}, "sites": [["Sc", "1a", 0, 0, 0], ["Sc", "2g", 0, 0, 0.3453], ["Ir", "1d", 0.5, 0.5, 0.5], ["Au", "2h", 0.5, 0.5, 0.1736]], "relaxed_in": "r²SCAN", "starting_structure": "a calculated one from the Alexandria database"}, "ground_state": {"method": "r²SCAN", "program": "dft", "energy_above_hull_meV_per_atom": 15, "magnetic_order": "none"}, "notes_on_the_results": {"notes": ["The free electrons' plasma energy is 5.20 eV (5.7 across c and 4.1 along c). The plasmon is given for light polarised across c, where the crystal conducts best. That polarisation's ε₁ first rises through zero at 2.20 eV, but with an ε₂ of 6.4 that is too damped to count as a plasmon. The lowest zero that is sharp, or has little loss, is the plasmon at 12.36 eV.", "Up to 8 eV, the mean ε₂ of the transitions between bands has a local peak of 14 at 4.4 eV. For light polarised across c, the ε₂ of the transitions between bands is already over 1 at 0.3 eV, the lowest energy that is looked at, so no onset is given. A clear window, in which it stays under 1 just above the plasmon, is looked for only where the plasmon lies under 5 eV.", "At 633 nm, by axis, ε is −2.9 + 6.6i across c and −6.4 + 7.2i along c. Depending on the polarisation, it reflects 47% across c and 61% along c, a contrast of 14 points.", "Between 0.5 and 5 eV, a small sphere of it in water absorbs with its most prominent peak at 2.12 eV, where its cross-section for each volume is 33 μm² per μm³ and ε is −3.5 + 5.8i for the polarisation that absorbs most. By 5 eV that cross-section has risen further, to 49. The sphere's plasmon needs ε₁ near −3.5 and a small ε₂.", "From 5.33 eV to 5.75 eV, ε₁ is negative for one polarisation and positive for another, and that is the widest of several such stretches. But to count as hyperbolic it has to be larger in size than ε₂ in both, and no such range is 0.05 eV wide. Within that stretch it comes nearest at 5.52 eV, where ε is −0.95 + 11i across c and 0.78 + 9.1i along c."]}, "run_times": {"this_property": ["r²SCAN single point with independent-particle optics (6 atoms, 588 k-points, 147-point k-mesh for the optics, 100 bands, k·p interpolation between the k-points): 45 s on 4 vCPUs (AMD EPYC)."]}}